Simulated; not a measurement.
{"formula": "TiMo2Se4S2", "space_group": "P3m1", "property": "Bader charges", "method": {"name": "r²SCAN+rVV10, with Bader's analysis of the density", "program": "our DFT code", "known_error": "In our tests on over 100 crystals, our DFT code's and VASP's mean charges of an element differed by 0.01 e in the median, and by about 0.3 e at most, in perchlorates, where our DFT code's match a calculation with all the electrons."}, "notes": ["A Bader charge is not an oxidation state: in a salt it's usually smaller, and in an alloy it also counts how the atoms share the space.", "Our own script averages the atoms' charges, and gives any maximum of the density on a bond between two like atoms of a non-metal or metalloid to those atoms.", "Electrons between the atoms, as in an electride, count as an atom's unless the density has a maximum there."], "caution": "The crystal's structure or ground state is in some doubt; see the notes after the results.", "values": {"mean_charges_e": {"Ti": 1.78, "Mo": 1.07, "Se": -0.52, "S": -0.91}, "mean_basin_volumes_Å3": {"Ti": 9.0, "Mo": 13.8, "Se": 24.6, "S": 25.7}}, "structure": {"cell": {"a": 3.315, "c": 19.614}, "sites": [["Ti", "1a", 0, 0, 0], ["Mo", "1a", 0, 0, 0.348], ["Mo", "1b", "1/3", "2/3", 0.6791], ["Se", "1a", 0, 0, 0.595], ["Se", "1a", 0, 0, 0.7635], ["Se", "1b", "1/3", "2/3", 0.2637], ["Se", "1b", "1/3", "2/3", 0.4322], ["S", "1b", "1/3", "2/3", 0.0764], ["S", "1b", "1/3", "2/3", 0.9233]], "relaxed_in": "r²SCAN+rVV10", "starting_structure": "a calculated one from the Alexandria database"}, "ground_state": {"method": "r²SCAN+rVV10", "program": "our DFT code", "energy_above_hull_meV_per_atom": 70, "magnetic_order": "none"}, "notes_on_the_results": {"notes": ["The remaining notes are on the crystal's structure and ground state.", "The ground state's bands, in r²SCAN+rVV10, touch or overlap only slightly, and that functional can close a real gap."]}, "run_times": {"this_property": ["Our DFT code, r²SCAN+rVV10 single point with Bader charges (9 atoms, 450 k-points): 55 s on 4 vCPUs (AMD EPYC)."]}}